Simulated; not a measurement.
{"formula": "YN", "space_group": "Fm-3m", "property": "relaxed structure and ground state", "method": {"name": "r²SCAN", "program": "VASP 6.6.1", "in_general": "The crystal is relaxed with density functional theory in VASP, a plane-wave PAW code, using r²SCAN, a meta-GGA functional, with spin. DFT starts from a learned potential's guess (PET-MAD or PET-OMat) where that lies near the starting structure, and from the starting structure too where the guess goes far. A few collinear magnetic orders are tried wherever a moment survives, and the relaxation keeps the starting symmetry unless such an order lowers it. All this is at 0 K, for perfectly ordered crystals, without zero-point energy, spin–orbit coupling, a Hubbard U or long-range dispersion forces. VASP gives the energies, forces and stresses, and our own optimiser moves the atoms and the cell, with the stress corrected for the finite cutoff."}, "values": {"volume_Å3_per_atom": 14.68, "density_g_per_cm3": 5.82, "formation_energy_eV_per_atom": -1.962, "cohesive_energy_eV_per_atom": 6.42, "band_gap_eV": 0.59, "least_direct_gap_eV": 1.0, "magnetic_order": "none"}, "structure": {"cell": {"a": 4.897}, "sites": [["Y", "4a", 0, 0, 0], ["N", "4b", 0.5, 0.5, 0.5]], "relaxed_in": "r²SCAN", "starting_structure": "a measured one from the Crystallography Open Database", "before_relaxation": {"space_group": "Fm-3m", "cell": {"a": 4.894}, "sites": [["Y", "4a", 0, 0, 0], ["N", "4b", 0.5, 0.5, 0.5]]}}, "measured": ["Measured at an unlisted temperature: a = 4.894 Å (High Temperatures-High Pressures 22, 453, 1990; COD 1538753). The relaxed volume is 0.2% larger."], "notes_on_the_results": {"notes": ["Relaxed YN: space group Fm-3m, 2 atoms in the primitive cell, 14.68 Å³ per atom, 5.82 g/cm³", "Neighbours: Y has 6 N at 2.45 Å and 12 Y at 3.46 Å [YN₆ octahedron]. N has 6 Y at 2.45 Å.", "Formation energy: −1.962 eV per atom, from hcp Y (space group P6_3/mmc, ferromagnetic in r²SCAN, unlike the real metal; the moments lower it by about 40 meV per atom) and N₂ molecules.", "Cohesive energy: 6.42 eV per atom, from free atoms. The elements' own are Y 4.13, N 4.78.", "Magnetism: no moments survive from a start with parallel spins.", "Band gap (r²SCAN): 0.59 eV, indirect, from Γ to X. The least direct gap is 1.00 eV, at X."]}, "run_times": {"this_calculation": ["VASP, r²SCAN single point, 3 runs (2 atoms): from 17 s (6×6×6 k-mesh, spin-polarised, light settings) to 23 s (12×12×12 k-mesh) on 4 vCPUs (AMD EPYC), summing to 59 s.", "The learned potential PET-OMat, finite-difference Hessian to precondition DFT's relaxation (2 atoms): 8 s on 4 vCPUs (AMD EPYC).", "VASP, r²SCAN relaxation (2 atoms, 7×7×7 k-mesh, 2 steps): 28 s on 4 vCPUs (AMD EPYC).", "VASP, r²SCAN single point with band energies (2 atoms, 9×9×9 k-mesh, bands at 151 k-points): 39 s on 4 vCPUs (AMD EPYC).", "Together these used 8.9 vCPU-minutes."]}}